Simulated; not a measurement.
{"formula": "BiMgO3", "space_group": "Pnma", "property": "relaxed structure and formation energy", "method": {"name": "r²SCAN", "program": "dft", "known_error": "On oxides and halides in our tests, it missed measured formation enthalpies by 0.07 eV per atom and volumes by 1% on average. Its competing phases and elements may have used any of our builds. Put on one zero, their energies agreed within 0.13 meV per atom in nine of ten, but about one magnetic run in fifty ended in another state."}, "notes": ["The values with spin–orbit coupling rest on a further run, with no atom moved. All the others leave it out. In our tests on four compounds of Pb, formation energies lay 0.12 eV per atom below measured enthalpies on average without the coupling, and 0.03 below with it.", "The hull is built from a list of measured and predicted phases of these elements, in the same method. Most of those were relaxed by a learned potential and then loosely by DFT, which in a few left the potential's cell as it was.", "Without spin–orbit coupling, which lowers free atoms of Tl, Pb, Bi and Po, the cohesive energy is too high.", "A label such as O1 counts that element's sites, in the structure's order.", "The formation energy is relative to rhombohedral Bi, hcp Mg and O₂ molecules."], "caution": "Some of these results are doubtful; see the notes after them.", "structure": {"cell": {"a": 5.641, "b": 7.894, "c": 5.34}, "sites": [["Bi", "4c", 0.0555, 0.25, 0.4777], ["Mg", "4a", 0, 0, 0], ["O", "4c", 0.4328, 0.25, 0.6412], ["O", "8d", 0.1881, 0.5689, 0.6846]], "relaxed_in": "r²SCAN", "before_relaxation": {"source": "a calculated one from the Open Quantum Materials Database", "space_group": "Pnma", "cell": {"a": 5.67, "b": 7.811, "c": 5.348}, "sites": [["Bi", "4c", 0.059, 0.25, 0.4796], ["Mg", "4a", 0, 0, 0], ["O", "4c", 0.4373, 0.25, 0.6353], ["O", "8d", 0.1884, 0.5649, 0.6843]]}}, "values": {"formation_energy_eV_per_atom": -1.767, "energy_above_hull_meV_per_atom": 86, "cohesive_energy_eV_per_atom": 4.27, "band_gap_eV": 0.0, "states_at_fermi_level_per_eV_per_atom": 0.24, "unenhanced_sommerfeld_coefficient_mJ_per_K2_per_mol_of_atoms": 0.58, "density_g_per_cm3": 7.86, "volume_Å3_per_atom": 11.89, "magnetic_order": "none", "formation_energy_with_spin_orbit_eV_per_atom": -1.673, "band_gap_with_spin_orbit_eV": 0.0, "states_at_fermi_level_with_spin_orbit_per_eV_per_atom": 0.24, "dimensions_of_bonding": 3, "is_polar": false, "nearest_neighbours_Å": {"Mg–O": 2.06, "Bi–O": 2.15}, "neighbours": {"Bi": "8 O at 2.15 to 2.85 Å [1 more O at 3.38 Å]", "Mg": "6 O (2 at 2.06, 2 at 2.09 and 2 at 2.15 Å) [MgO₆ octahedron, angles 86 to 94°]", "O1": "2 Mg at 2.15 Å and 2 Bi at 2.15 and 2.30 Å", "O2": "2 Mg at 2.06 and 2.09 Å and 3 Bi (1 at 2.16, 1 at 2.57 and 1 at 2.85 Å)"}, "shortest_distances_of_other_pairs_Å": {"Bi–Mg": 3.19, "Bi–Bi": 3.72, "Mg–Mg": 3.88}, "lowest_mixture_of_other_formulas": [{"formula": "Bi2Mg4O9", "space_group": "P-3c1", "share_of_atoms": 0.5, "formation_energy_eV_per_atom": -2.036, "structure_is_from": "Alexandria"}, {"formula": "Bi4O7", "space_group": "P-1", "share_of_atoms": 0.367, "formation_energy_eV_per_atom": -1.197, "structure_is_from": "the Materials Project"}, {"formula": "MgO", "space_group": "Fm-3m", "share_of_atoms": 0.133, "formation_energy_eV_per_atom": -2.973, "structure_is_from": "the Materials Project"}], "energy_above_that_mixture_meV_per_atom": 86}, "notes_on_the_results": {"notes": ["A learned potential took the relaxation's first steps, and DFT finished it. Its relaxation looked for no distortion of lower symmetry, except any that an order of spins or orbitals brings. A separate calculation of its harmonic phonons, in the same method, gave an imaginary mode. That may mean that the crystal would distort at 0 K, but in a metal or a magnet it can also be only an error of that calculation. These values are for the structure as given.", "The states at the Fermi level are averaged over about 0.1 eV. Its bands overlap so little that this average may be what gives it most of them, so they and the Sommerfeld coefficient are only rough.", "Through its 8 O, Bi shares faces with 2 Mg, edges with 4 Bi and 4 Mg, and corners with 6 Bi and 2 Mg. Through its 6 O, Mg shares faces with 2 Bi, edges with 4 Bi, and corners with 2 Bi and 6 Mg (Mg–O–Mg 134 to 139°).", "Another structure of this formula, one built by analogy with a form of BaBiO₃, in space group R-3, lies 13 meV per atom above the crystal.", "No moments survive from a start with parallel spins.", "It has no gap, as the valence and conduction bands overlap, by at least 0.15 eV.", "With spin–orbit coupling it has no gap, as the valence and conduction bands overlap by at least 0.13 eV. Without it there is none, as they overlap by at least 0.15 eV. The two overlaps come from different k-points, so a change in them needn't all be the coupling's.", "By the formula's charges, its Bi has a partly filled s shell, so in the real crystal those ions may split into two valences and open a gap. In our tests BaBiO₃, SrBiO₃ and BiO₂ were metals with one Bi site, but had gaps in lower forms with two."]}, "run_times": {"relaxation_and_ground_state": ["The learned potential PET-MAD, first guess at the structure, which DFT may not use (20 atoms): 11 s on 4 vCPUs (Intel Xeon).", "r²SCAN single point, 3 runs (20 atoms): from 11 s (90 k-points, light settings) to 25 s (36 k-points, spin-polarised) on 4 vCPUs (AMD EPYC), summing to 54 s.", "r²SCAN single point (20 atoms, 392 k-points): 10 s on 16 vCPUs (AMD EPYC).", "r²SCAN relaxation (20 atoms, 180 k-points, 7 steps): 14 s on 16 vCPUs (AMD EPYC).", "r²SCAN single point with band energies, 4 runs (20 atoms, 200 k-points): from 9 s (bands at 7 k-points) to 24 s (bands at 555 k-points) on 16 vCPUs (AMD EPYC), summing to 64 s.", "r²SCAN single point with density of states (20 atoms, 90 k-points, 720-point k-mesh for the density of states): 13 s on 16 vCPUs (AMD EPYC).", "r²SCAN+SOC single point with density of states (20 atoms, 90 k-points, 720-point k-mesh for the density of states): 3.0 min on 16 vCPUs (AMD EPYC).", "r²SCAN+SOC single point with band energies (20 atoms, 90 k-points, bands at 14 k-points): 23 s on 16 vCPUs (AMD EPYC).", "Together these used 85 vCPU-minutes."]}}